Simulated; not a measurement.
{"formula": "MgFeSn4", "space_group": "I4/mcm", "property": "relaxed structure and formation energy", "method": {"name": "r²SCAN", "program": "dft", "known_error": "On magnetic metals in our tests, it missed measured formation enthalpies by 0.08 eV per atom and volumes by 2% on average. Its competing phases and elements may have used any of our builds. Put on one zero, their energies agreed within 0.13 meV per atom in nine of ten, but about one magnetic run in fifty ended in another state."}, "notes": ["A learned potential took the relaxation's first steps, and DFT finished it. No distortion of lower symmetry was looked for, except any that an order of spins or orbitals brings, so the crystal may be unstable against one.", "The values with spin–orbit coupling rest on a further run, with no atom moved and the spins started along c. All the others leave it out.", "The hull is built from a list of measured and predicted phases of these elements, in the same method. Most of those were relaxed by a learned potential and then loosely by DFT, which in a few left the potential's cell as it was.", "In our tests the cohesive energies of 22 transition metals missed by 0.4 eV per atom on average, and a compound carries its elements' errors in proportion.", "The states at the Fermi level are averaged over about 0.1 eV.", "Our list of phases has no other structure of this formula, so none was compared.", "r²SCAN puts the magnetic metals Cr, Fe and Co too low in energy beside many of their compounds, so one that has been made can seem unstable, most of all where that element is among its competing phases. In our tests, the formation energies of CoSb, Co₂P, Zr₂Co, HfCo₂, FeGe, FeSi and Cr₃Si lay about 0.1 to 0.2 eV per atom above measured ones, but those of Pt's alloys with Cr or Fe (CrPt₃, FePt, FePt₃ and Fe₃Pt) lay about as far below. r²SCAN puts grey tin, the reference for Sn, about 0.1 eV per atom too far below white tin, the metal (against the real difference in Mehl et al., arXiv:2010.07168). So a metal's formation energy can be about 0.1 eV too high for each Sn atom, as our fit to measured intermetallics also finds, with a wide scatter. That changes its energy above the hull only where elemental Sn is a competing phase.", "r²SCAN can give a metal moments that are too large, or that the real one lacks, and can choose the wrong order."], "values": {"formation_energy_eV_per_atom": 0.075, "energy_above_hull_meV_per_atom": 141, "cohesive_energy_eV_per_atom": 3.16, "band_gap_eV": 0.0, "states_at_fermi_level_per_eV_per_atom": 0.26, "unenhanced_sommerfeld_coefficient_mJ_per_K2_per_mol_of_atoms": 0.6, "density_g_per_cm3": 6.94, "volume_Å3_per_atom": 22.13, "magnetic_order": "antiferromagnetic", "kind_of_order_is_decided_in_this_method": true, "net_moment_μB_per_formula_unit": 0.0, "formation_energy_with_spin_orbit_eV_per_atom": 0.078, "band_gap_with_spin_orbit_eV": 0.0, "states_at_fermi_level_with_spin_orbit_per_eV_per_atom": 0.26, "dimensions_of_bonding": 3, "is_polar": false, "nearest_neighbours_Å": {"Fe–Sn": 2.85, "Mg–Fe": 2.89}, "neighbours": {"Mg": "2 Fe at 2.89 Å and 8 Sn at 3.03 Å", "Fe": "8 Sn at 2.85 Å and 2 Mg at 2.89 Å", "Sn": "2 Fe at 2.85 Å, 5 Sn at 3.03 to 3.31 Å and 2 Mg at 3.03 Å"}, "lowest_mixture_of_other_formulas": [{"formula": "Sn", "share_of_atoms": 0.583}, {"formula": "Mg2Sn", "space_group": "Fm-3m", "share_of_atoms": 0.25, "formation_energy_eV_per_atom": -0.26, "structure_is_from": "the Materials Project"}, {"formula": "Fe", "share_of_atoms": 0.167}], "energy_above_that_mixture_meV_per_atom": 141}, "structure": {"cell": {"a": 6.782, "c": 11.55}, "sites": [["Mg", "4c", 0, 0, 0], ["Fe", "4a", 0, 0, 0.25], ["Sn", "16l", 0.1578, 0.6578, 0.1408]], "relaxed_in": "r²SCAN", "before_relaxation": {"source": "a calculated one, made by putting other elements into a structure from the Materials Project or the Crystallography Open Database and relaxing it with the learned potential PET-OMat", "space_group": "I4/mcm", "cell": {"a": 6.737, "c": 11.474}, "sites": [["Mg", "4c", 0, 0, 0], ["Fe", "4a", 0, 0, 0.25], ["Sn", "16l", 0.1585, 0.6585, 0.1422]]}}, "notes_on_the_results": {"notes": ["The formation energy is relative to hcp Mg, ferromagnetic bcc Fe and grey Sn.", "The relaxed crystal is itself among the listed phases, one built by analogy with a form of MgRuSn₄.", "Its electrons could fill whole bands, but these overlap the next by at least 1.27 eV."]}, "run_times": {"relaxation_and_ground_state": ["r²SCAN single point, 16 runs: from 8 s (12 atoms, 200 k-points, light settings) to 2.3 min (12 atoms, 432 k-points, spin-polarised) on 4 vCPUs, summing to 11 min.", "r²SCAN single point (24 atoms, 108 k-points, spin-polarised, light settings): 26 s on 16 vCPUs (AMD EPYC).", "r²SCAN relaxation, 2 runs (12 atoms, 144 k-points, spin-polarised): 31 s (6 steps) and 38 s (5 steps) on 4 vCPUs.", "r²SCAN relaxation (12 atoms, 300 k-points, spin-polarised, 4 steps): 18 s on 16 vCPUs (AMD EPYC).", "r²SCAN single point with band energies (12 atoms, 432 k-points, bands at 90 k-points, spin-polarised): 89 s on 4 vCPUs (AMD EPYC 9R45).", "r²SCAN single point with density of states (12 atoms, 75 k-points, 600-point k-mesh for the density of states, spin-polarised): 38 s on 4 vCPUs (Intel Xeon 6975P-C).", "r²SCAN+SOC single point with density of states (12 atoms, 75 k-points, 600-point k-mesh for the density of states): 7.7 min on 4 vCPUs (AMD EPYC).", "Together these used 1.7 vCPU-hours."]}}